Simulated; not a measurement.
{"formula": "CsGdMgS3", "space_group": "Cmcm", "property": "magnetic ordering temperature, exchange couplings and magnons", "method": {"name": "r²SCAN+rVV10 fit to collinear orders' energies, with a classical Monte Carlo", "program": "The DFT code and UppASD 6.0.2", "known_error": "Our tests had too few crystals with such spins to give its error."}, "notes": ["The couplings are from the energies of collinear orders, with the relaxed crystal held. 17 runs were made, in cells of up to 36 atoms. The k-meshes have 36 to 120 points.", "The Curie–Weiss temperature is much rougher than an ordering temperature, and can have the wrong sign where couplings compete.", "A coupling's neighbours are the number of such pairs that an atom of its first site has, on average.", "With the same couplings, quantum spins S would have mean-field and Curie–Weiss temperatures (S + 1)/S times as large as these classical ones.", "The model leaves out the spins' dipolar energy, which matters where they order at a few kelvin.", "The remaining notes are on the crystal's structure and ground state.", "The gap in r²SCAN+rVV10 is typically 20 to 30% too narrow, by our tests.", "r²SCAN+rVV10 can choose the wrong magnetic order, or give one to a crystal that really has none."], "caution": "Some of these results are doubtful; see the notes after them.", "structure": {"cell": {"a": 4.123, "b": 15.237, "c": 10.847}, "sites": [["Cs", "4c", 0, 0.2632, 0.25], ["Gd", "4a", 0, 0, 0], ["Mg", "4c", 0, 0.5415, 0.25], ["S", "4c", 0, 0.9519, 0.25], ["S", "8f", 0, 0.3838, 0.5557]], "relaxed_in": "r²SCAN+rVV10", "starting_structure": "a calculated one from the Open Quantum Materials Database"}, "values": {"neel_temperature_K": 4.2, "mean_field_temperature_K": 11, "curie_weiss_temperature_K": -11, "model_keeps_the_order": true, "magnon_bandwidth_meV": 0.78, "fastest_magnon_speed_km_per_s": 0.4, "mean_spins_with_what_they_induce_μB": {"Gd": 7.0}, "chief_couplings": [{"pair": "Gd–Gd", "distance_Å": 4.12, "neighbours": 2, "spins": "opposed", "J_meV": -0.85}, {"pair": "Gd–Gd", "distance_Å": 5.42, "neighbours": 2, "spins": "opposed", "J_meV": -0.52}, {"pair": "Gd–Gd", "distance_Å": 6.81, "neighbours": 4, "spins": "parallel", "J_meV": 0.0}, {"pair": "Gd–Gd", "distance_Å": 8.25, "neighbours": 2, "spins": "parallel", "J_meV": -0.02}]}, "ground_state": {"method": "r²SCAN+rVV10", "program": "dft", "energy_above_hull_meV_per_atom": 42, "magnetic_order": "antiferromagnetic"}, "notes_on_the_results": {"notes": ["They are fitted to E = −Σ J e·e over pairs of unit vectors, so a positive J favours parallel spins. There are 5 couplings, out to 8.2 Å, which take in those of longer bonds. Of the couplings, 1 is too small to tell from none, and taken as none. The fit misses the energies by 0.01 meV per spin, where those energies span 2.7 meV per spin.", "All of one atom's couplings add up to: Gd +2.71 meV. In such a sum each counts as positive where it favours this order. In the model, parallel spins lie 2.7 meV per spin above this order, with the structure held.", "In the model this order is stable against every small turn, so no spiral, canting or other order lies lower.", "In one direction its order has next to no stiffness, since its layers or chains are hardly coupled or since couplings cancel, and a lone layer or chain of such spins never quite orders. So the Monte Carlo's figure is only an estimate: the temperature at which the order spreads across the finite sample that was simulated, or across one of its layers. Whether and where the real crystal orders would depend on its anisotropy and on quantum fluctuations, which are left out.", "The magnons are from linear spin-wave theory without anisotropy. The long waves' speed in the slowest direction couldn't be settled."]}, "run_times": {"this_property": ["r²SCAN+rVV10 single point, 12 runs (spin-polarised): from 54 s (24 atoms, 60 k-points) to 1.8 min (24 atoms, 81 k-points) on 4 vCPUs (Intel Xeon), summing to 16 min.", "r²SCAN+rVV10 single point, 5 runs (36 atoms, 36 k-points, spin-polarised): 46 s to 3.1 min each on 16 vCPUs (Intel Xeon), summing to 7.2 min.", "UppASD, classical Heisenberg Monte Carlo temperature scan with the model's ground state and spin waves (4 spins and 20 couplings per cell, supercells of some thousands of spins): 35 s on 16 vCPUs (AMD EPYC).", "Together these used 3.1 vCPU-hours."]}}